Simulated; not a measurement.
{"formula": "C18H26Cl2N2", "space_group": "P-1", "property": "band gap", "method": {"name": "HSE06, without phonons or spin–orbit coupling, but for the values that name the coupling", "program": "dft", "known_error": ""}, "notes": ["Coordinates of k are in the reciprocal axes of the conventional cell."], "values": {"band_gap_eV": 3.37, "gap_type": "indirect", "valence_top_at": "zone-boundary point k = (0.5, 0.5, 0.5)", "conduction_bottom_at": "Γ", "least_direct_gap_eV": 3.4, "least_direct_gap_at": "Γ", "band_gap_with_spin_orbit_eV": 3.36}, "structure": {"cell": {"a": 5.808, "b": 6.084, "c": 12.891, "alpha": 88.61, "beta": 79.3, "gamma": 73.87}, "sites": [["C", "2i", 0.0095, 0.0731, 0.0426], ["C", "2i", 0.0657, 0.3581, 0.1938], ["C", "2i", 0.088, 0.7813, 0.7765], ["C", "2i", 0.0813, 0.0387, 0.6278], ["C", "2i", 0.1167, 0.9213, 0.8549], ["C", "2i", 0.1819, 0.6166, 0.5902], ["C", "2i", 0.1911, 0.3456, 0.0915], ["C", "2i", 0.2083, 0.799, 0.6629], ["C", "2i", 0.4811, 0.7752, 0.6547], ["H", "2i", -0.0085, 0.6266, 0.5896], ["H", "2i", 0.1149, 0.9355, 0.3647], ["H", "2i", 0.095, 0.4747, 0.2484], ["H", "2i", 0.1081, 0.1706, 0.6763], ["H", "2i", 0.1596, 0.0596, 0.5456], ["H", "2i", 0.2374, 0.0297, 0.8341], ["H", "2i", 0.2732, 0.4455, 0.6136], ["H", "2i", 0.2747, 0.2083, 0.9444], ["H", "2i", 0.2677, 0.6403, 0.5095], ["H", "2i", 0.3185, 0.4452, 0.0652], ["H", "2i", 0.4404, 0.2058, 0.4278], ["H", "2i", 0.428, 0.3942, 0.3201], ["H", "2i", 0.4851, 0.0948, 0.2978], ["N", "2i", 0.1623, 0.2068, 0.0193], ["Cl", "2i", 0.4795, 0.7295, 0.1677]], "relaxed_in": "r²SCAN+rVV10", "starting_structure": "a measured one from the Crystallography Open Database"}, "ground_state": {"method": "r²SCAN+rVV10", "program": "dft", "energy_above_hull_meV_per_atom": 128, "band_gap_eV": 2.51, "magnetic_order": "none"}, "notes_on_the_results": {"notes": ["The gap with spin–orbit coupling is HSE06's, less the 0.01 eV that the coupling takes from the gap in r²SCAN on this structure.", "The remaining notes are on the crystal's structure and ground state.", "Its volume ends 6% smaller than in the measured structure from which it began. The calculation leaves out thermal and zero-point expansion."]}, "run_times": {"this_property": ["HSE06 single point with band energies (48 atoms, 24 k-points, bands at 5 k-points): 26 s on 32 vCPUs (Intel Xeon).", "r²SCAN single point, 2 runs (48 atoms): 9 s (24 k-points) and 26 s (112 k-points) on 16 vCPUs (Intel Xeon).", "r²SCAN single point with band energies, 2 runs (48 atoms, 24 k-points): 18 s (bands at 60 k-points) and 20 s (bands at 108 k-points) on 16 vCPUs (Intel Xeon).", "r²SCAN+SOC single point with band energies (48 atoms, 24 k-points, with a search for the band edges over many further k-points): 30 s on 16 vCPUs (Intel Xeon).", "Together these used 41 vCPU-minutes.", "Of these, the runs added for a study of the band edges with spin–orbit coupling (methods run: r²SCAN, r²SCAN+SOC) used 27 vCPU-minutes.", "A calculation may also rest on runs that weren't added for it."]}}